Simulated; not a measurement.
{"guest": "O", "face": "Rh(111)", "about": "O on the face and between the atoms under it. That bears on whether it gathers at the face of a growing film of Rh, or is buried in it. The face was cut from the crystal with a = 3.81 Å. In r²SCAN+rVV10 a thinner clean slab has a lower magnetic state, which isn't used.", "coverage": "8 O atoms in the cell, or 14.2 on each nm². One goes under the face while the others stay on their sites.", "method": "Plane-wave PAW DFT in VASP 6.6.1, with its usual datasets at 450 eV. rev-vdW-DF2 made the structures, from the proposals of the learned potential PET-MAD. RPBE, BEEF-vdW and r²SCAN+rVV10 are single points on those, with all lengths scaled to each one's own lattice. The face is an ideal one, in a small cell with no other defect, and energies are electronic unless they say otherwise. The slab is Rh54, 10.9 Å thick with its lowest 18 atoms held, in a cell of 0.56 nm² by 24.5 Å. Its k-mesh is 3×3 for structures and 4×4 shifted for energies, which are extrapolated from a Gaussian smearing of 0.2 eV, and have a dipole correction. The slab's runs have no spin, and each state was tested for a magnet from one start in rev-vdW-DF2. Against rev-vdW-DF2's, lengths are +1.2% in RPBE, +1.2% in BEEF-vdW, -0.3% in r²SCAN+rVV10. A depth is measured from the surface that a ball of radius 4 Å traces as it rolls over the film's nuclei. An atom is on the face where that is negative, shallow down to 2.15 Å, and deep from there to 4.3 Å.", "search": "PET-MAD relaxed 64 layers on the lone atom's sites, and DFT 2 of them. The layer is the lowest whose atoms all stay apart and on the face. The atom that goes under is PET-MAD's most weakly bound, among those whose removal moves no other by over 0.9 Å, if there are any. PET-MAD relaxed 165 starts of that atom, on the face and under it, and found 30 minima that leave the other atoms on their sites. DFT relaxed the lowest few of each zone. A zone's state is the lowest that ended there. Any structure in which whole planes of the film had slid was set aside, even if lower, since these values are for the unfaulted film. PET-MAD then tried 96 bands between near minima, and 48 pushes of the atom. A top is the highest saddle that DFT converged on the lowest route that was found between two states, and was followed down on both sides. A route may begin at any site on the face whose depth is less than −0.8 Å, since moves along the face are taken to be easier. A lower state or route may exist, and a hop this near the face needn't have the bulk's barrier.", "known_errors": ["Our check against measurements, mostly quoted ones, had only lone atoms in pure metals, with no halogen and only two on a lattice site. It added the interstitials' zero-point energies. For the deepest H's energy against the enthalpy of solution in the bulk, in 14 cases (H), rev-vdW-DF2 was off by a mean 0.11 eV (24% of their mean size), and by 21% in the changes between them, which met our mark. The first figure is 42% in RPBE, 52% in BEEF-vdW and 23% in r²SCAN+rVV10. For the face's state against the deepest, beside the enthalpy of segregation, in 15 cases (C, S, Si and H), rev-vdW-DF2 was off by a mean 0.29 eV (23% of their mean size), and by 56% in the changes between them, which missed our mark. The first figure is 25% in RPBE, 25% in BEEF-vdW and 30% in r²SCAN+rVV10. Those on a lattice site were off by 0.70 eV (50%) and 0.75 eV (79%), against measurements that we had marked beforehand as weak.", "For the barriers against measured ones, most of which are of diffusion in the bulk and were set beside the inner hop's, in 15 cases (C, H, N and O), rev-vdW-DF2 was off by a mean 0.24 eV (18% of their mean size), and by 34% in the changes between them, which missed our mark. The first figure is 17% in RPBE, 19% in BEEF-vdW and 19% in r²SCAN+rVV10.", "In random samples, the differences between a case's states and tops moved by a mean 0.01 eV (1% of their mean size) and at most 0.10 eV, in 174 cases, with two more k-points each way in rev-vdW-DF2. Lone atoms' formation energies then moved by a mean 0.01 eV (1% of their mean size) and at most 0.14 eV, in 171 cases. The Bader charges' grid wasn't tested.", "Our DFT code, a second code with its own datasets, differed on the energies between states and tops by a mean 0.02 eV (1% of their mean size) and at most 0.14 eV, in 122 cases, and in r²SCAN+rVV10 by a mean 0.02 eV (1% of their mean size) and at most 0.15 eV, in 122 cases. It didn't repeat the formation energies.", "On lattice sites, a larger slab moved those differences in rev-vdW-DF2 by a mean 0.11 eV (13% of their mean size) and at most 0.53 eV, in 18 cases, and the formation energies by a mean 0.09 eV (5% of their mean size) and at most 0.59 eV, in 20 cases.", "Between the atoms, a larger slab moved those differences in rev-vdW-DF2 by a mean 0.08 eV (4% of their mean size) and at most 0.37 eV, in 9 cases, and the formation energies by a mean 0.05 eV (4% of their mean size) and at most 0.20 eV, in 9 cases.", "With three times the starts, on the same potential, 1 of 119 states and 1 of 15 tops were new or over 0.05 eV lower."], "states": {"on the face": {"mean_formation_energy_eV": {"from": "H2O less H2, in the gas", "rev-vdW-DF2": 0.87, "RPBE": 1.27, "BEEF-vdW": 1.06, "r²SCAN+rVV10": 0.86, "range": "0.41 eV, 40% of their mean size", "signs": "agree"}, "in_rev-vdW-DF2": {"depth_Å": -1.48, "height_over_the_clean_face's_outermost_atoms_Å": 1.3, "nearest_neighbours_Å": {"Rh": [1.96, 1.96, 1.96]}, "nearest_other_guest_Å": 2.74, "bader_charge_e": -0.63, "largest_move_of_a_film_atom_Å": 0.18, "strain_energy_of_the_film_without_its_guests_on_the_structures_mesh_eV": 0.63, "wavenumbers_cm-1": "504 506 520", "it_and_its_neighbours_Å": "O 0.00 0.00 1.30; Rh 0.00 -1.56 0.13; Rh 1.35 0.78 0.13; Rh -1.35 0.78 0.13; O -1.43 2.33 1.31; O -2.74 0.07 1.31; O 2.74 0.07 1.31; O -1.30 -2.41 1.31; O 1.43 2.33 1.31; O 4.04 -2.33 1.35; O 1.30 -2.41 1.31"}}, "shallow": {"energy_over_that_on_the_face_eV": {"rev-vdW-DF2": 1.37, "RPBE": 1.39, "BEEF-vdW": 1.29, "r²SCAN+rVV10": 1.42, "range": "0.13 eV, 10% of their mean size", "signs": "agree"}, "in_rev-vdW-DF2": {"depth_Å": 0.6, "height_over_the_clean_face's_outermost_atoms_Å": -0.57, "nearest_neighbours_Å": {"Rh": [1.88, 1.92, 1.92, 1.94]}, "nearest_other_guest_Å": 2.57, "bader_charge_e": -0.87, "largest_move_of_a_film_atom_Å": 0.49, "strain_energy_of_the_film_without_its_guests_on_the_structures_mesh_eV": 2.4, "wavenumbers_cm-1": "605 622 753", "it_and_its_neighbours_Å": "O 0.00 0.00 -0.57; Rh -0.03 0.02 -2.45; Rh -0.13 1.69 0.33; Rh -1.53 -0.73 0.33; Rh 1.42 -0.82 0.47; O 1.23 -3.91 1.38; O 4.00 0.89 1.38; O 1.31 0.91 1.45; O -2.76 -1.60 1.48; O 0.00 3.19 1.48; O 2.76 -1.59 1.55; O -0.14 -1.59 1.45"}}, "deep": {"energy_over_that_on_the_face_eV": {"rev-vdW-DF2": 1.81, "RPBE": 1.78, "BEEF-vdW": 1.72, "r²SCAN+rVV10": 1.84, "range": "0.12 eV, 7% of their mean size", "signs": "agree"}, "in_rev-vdW-DF2": {"depth_Å": 2.79, "height_over_the_clean_face's_outermost_atoms_Å": -2.73, "nearest_neighbours_Å": {"Rh": [1.89, 1.91, 1.91, 1.91]}, "nearest_other_guest_Å": 4.23, "bader_charge_e": -0.8, "largest_move_of_a_film_atom_Å": 0.35, "strain_energy_of_the_film_without_its_guests_on_the_structures_mesh_eV": 2.44, "wavenumbers_cm-1": "578 579 667", "it_and_its_neighbours_Å": "O 0.00 0.00 -2.73; Rh 0.00 0.00 -4.62; Rh 1.49 -0.86 -1.91; Rh -1.49 -0.86 -1.91; Rh 0.00 1.72 -1.91; O -1.40 -2.41 1.45; O 1.39 2.42 1.45; O -1.39 2.42 1.45; O 2.79 0.00 1.45; O 1.40 -2.41 1.45; O 0.00 0.00 1.51; O -2.79 -0.01 1.45"}}}, "barriers": {"rates": "By transition-state theory for one atom, at kT/h over the highest in free energy of the top and the two states, with no tunnelling or count of equivalent paths. Only that atom vibrates, harmonically and as in rev-vdW-DF2, with modes under 50 cm⁻¹ raised to that. At a top it has the two modes across its own motion.", "°C": [200, 300, 400], "from the face to the shallow state": {"route": "PET-MAD's route has 7 saddles, of which DFT tried the highest 4.", "inward": {"barrier_eV": {"rev-vdW-DF2": 2.5, "RPBE": 2.52, "BEEF-vdW": 2.34, "r²SCAN+rVV10": 2.75, "range": "0.41 eV, 16% of their mean size"}, "rev-vdW-DF2_zero_point_change_to_the_top_eV": -0.05, "rev-vdW-DF2_prefactor_at_300_°C_per_s": "1.3e+13", "log10_rate_constant_per_s": {"rev-vdW-DF2": [-13.1, -8.5, -5.2], "RPBE": [-13.3, -8.6, -5.4], "BEEF-vdW": [-11.4, -7.0, -4.0], "r²SCAN+rVV10": [-15.7, -10.6, -7.1], "range": [4.3, 3.6, 3.1]}}, "outward": {"barrier_eV": {"rev-vdW-DF2": 1.13, "RPBE": 1.13, "BEEF-vdW": 1.04, "r²SCAN+rVV10": 1.33, "range": "0.29 eV, 25% of their mean size"}, "rev-vdW-DF2_zero_point_change_to_the_top_eV": -0.08, "rev-vdW-DF2_prefactor_at_300_°C_per_s": "1.8e+13", "log10_rate_constant_per_s": {"rev-vdW-DF2": [2.0, 4.0, 5.5], "RPBE": [1.9, 4.0, 5.4], "BEEF-vdW": [2.9, 4.7, 6.1], "r²SCAN+rVV10": [-0.2, 2.2, 3.9], "range": [3.1, 2.5, 2.2]}}, "top_in_rev-vdW-DF2": {"depth_Å": 1.05, "height_over_the_clean_face's_outermost_atoms_Å": -0.62, "nearest_neighbours_Å": {"Rh": [2.05, 2.1, 2.1, 2.15]}, "nearest_other_guest_Å": 2.64, "bader_charge_e": -0.84, "largest_move_of_a_film_atom_Å": 1.42, "strain_energy_of_the_film_without_its_guests_on_the_structures_mesh_eV": 3.07, "wavenumbers_cm-1": "340 388", "it_and_its_neighbours_Å": "O 0.00 0.00 -0.62; Rh 1.25 0.23 -2.23; Rh 0.93 1.70 0.18; Rh -1.48 0.27 -2.09; Rh -0.60 -0.68 1.33; O 2.40 0.94 1.32; O 1.18 -1.30 1.36; O -2.17 -1.01 2.17; O -1.48 3.40 1.34; O -2.98 1.06 1.29; O -0.23 -3.57 1.30; O 1.17 3.35 1.24"}, "minima_on_its_two_sides_in_rev-vdW-DF2": {"outer": {"is": "with one of the film's atoms moved by over 1.5 Å", "depth_Å": -1.11, "eV_against_the_top_on_the_structures_mesh": -1.28}, "inner": {"is": "shallow", "depth_Å": 1.49, "eV_against_the_top_on_the_structures_mesh": -0.81}}}, "from the shallow state to the deep state": {"route": "PET-MAD's route has 3 saddles, of which DFT tried the highest 3. DFT tried the tops of 2 routes.", "inward": {"barrier_eV": {"rev-vdW-DF2": 1.74, "RPBE": 1.5, "BEEF-vdW": 1.56, "r²SCAN+rVV10": 1.79, "range": "0.29 eV, 18% of their mean size"}, "rev-vdW-DF2_zero_point_change_to_the_top_eV": -0.04, "rev-vdW-DF2_prefactor_at_300_°C_per_s": "1.0e+13", "log10_rate_constant_per_s": {"rev-vdW-DF2": [-5.1, -1.9, 0.3], "RPBE": [-2.6, 0.2, 2.1], "BEEF-vdW": [-3.2, -0.4, 1.7], "r²SCAN+rVV10": [-5.6, -2.3, 0.0], "range": [3.0, 2.5, 2.1]}}, "outward": {"barrier_eV": {"rev-vdW-DF2": 1.3, "RPBE": 1.11, "BEEF-vdW": 1.14, "r²SCAN+rVV10": 1.36, "range": "0.25 eV, 20% of their mean size"}, "rev-vdW-DF2_zero_point_change_to_the_top_eV": -0.04, "rev-vdW-DF2_prefactor_at_300_°C_per_s": "9.1e+12", "log10_rate_constant_per_s": {"rev-vdW-DF2": [-0.6, 1.8, 3.5], "RPBE": [1.4, 3.5, 4.9], "BEEF-vdW": [1.2, 3.3, 4.8], "r²SCAN+rVV10": [-1.2, 1.3, 3.1], "range": [2.6, 2.2, 1.8]}}, "top_in_rev-vdW-DF2": {"depth_Å": 2.43, "height_over_the_clean_face's_outermost_atoms_Å": -1.94, "nearest_neighbours_Å": {"Rh": [1.85, 1.9, 1.91]}, "nearest_other_guest_Å": 3.93, "bader_charge_e": -0.8, "largest_move_of_a_film_atom_Å": 1.03, "strain_energy_of_the_film_without_its_guests_on_the_structures_mesh_eV": 4.4, "wavenumbers_cm-1": "552 708", "it_and_its_neighbours_Å": "O 0.00 0.00 -1.94; Rh -1.45 0.93 -1.28; Rh 0.28 -1.87 -2.13; Rh 1.76 0.69 -2.21; O -1.11 -1.27 1.76; O -2.37 -3.27 1.26; O -1.04 4.01 1.53; O 3.06 1.40 1.18; O 1.80 -0.99 1.40; O 0.51 1.50 1.80; O -2.64 1.44 1.72"}, "minima_on_its_two_sides_in_rev-vdW-DF2": {"outer": {"is": "shallow", "depth_Å": 1.74, "eV_against_the_top_on_the_structures_mesh": -1.43}, "inner": {"is": "deep", "depth_Å": 3.31, "eV_against_the_top_on_the_structures_mesh": -0.7}}}}, "run_times": ["rev-vdW-DF2 single points on a crystal at several volumes in VASP (1 atoms): 361 s on 16 vCPUs (AMD EPYC).", "RPBE single points on a crystal at several volumes in VASP (1 atoms): 28 s on 16 vCPUs (Intel Xeon).", "BEEF-vdW single points on a crystal at several volumes in VASP (1 atoms): 242 s on 16 vCPUs (Intel Xeon).", "r²SCAN+rVV10 single points on a crystal at several volumes in VASP (1 atoms): 82 s on 16 vCPUs (AMD EPYC).", "a search with the learned potential PET-MAD, 9 runs (54 to 62 atoms): 5 to 8,228 s each on 16 vCPUs (AMD EPYC, Intel Xeon).", "rev-vdW-DF2 relaxation of a slab in VASP, with the learned potential PET-MAD choosing the steps, 15 runs (54 to 62 atoms): 933 to 3,757 s each on 16 vCPUs (AMD EPYC, Intel Xeon).", "rev-vdW-DF2 single point on a slab in VASP, with Bader's charges by critic2, 10 runs (54 to 62 atoms): 754 to 1,404 s each on 16 vCPUs (AMD EPYC, Intel Xeon).", "RPBE, BEEF-vdW and r²SCAN+rVV10 single points on a slab in VASP, 6 runs (54 to 62 atoms): 2,144 to 5,929 s each on 16 vCPUs (AMD EPYC, Intel Xeon).", "rev-vdW-DF2 test for spin in VASP (54 atoms): 7,492 s on 16 vCPUs (AMD EPYC).", "rev-vdW-DF2 test for spin, force constants of a guest, and single point without it in VASP, 6 runs (62 atoms): 2,885 to 7,784 s each on 16 vCPUs (AMD EPYC, Intel Xeon).", "rev-vdW-DF2 search for a saddle in VASP, with the learned potential PET-MAD choosing the steps, 8 runs (62 atoms): 2,247 to 6,257 s each on 16 vCPUs (AMD EPYC, Intel Xeon).", "rev-vdW-DF2 relaxations from a saddle's two sides in VASP, with the learned potential PET-MAD choosing the steps, 2 runs (62 atoms): 4,468 to 6,461 s each on 16 vCPUs (AMD EPYC, Intel Xeon).", "rev-vdW-DF2 band between two minima in VASP, with the learned potential PET-MAD choosing the steps (62 atoms): 19,977 s on 32 vCPUs (Intel Xeon).", "rev-vdW-DF2 relaxation of a molecule, and its single points in four functionals, in VASP, 2 runs (2 to 3 atoms): 132 to 209 s each on 16 vCPUs (AMD EPYC)."]}